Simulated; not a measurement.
{"material": "amorphous SiO₂/largely crystalline HfO₂ with an oxide layer of 75% Li and 25% Ta", "family": "dipole layers between amorphous silica and largely crystalline hafnia", "design": {"dopant": "Ta", "codopant": "Li", "share": 75}, "added_cations_1e14_per_cm2": {"Li": 5.44, "Ta": 1.81}, "method": "Learned potentials made this structure. NEP89 quenched the two films, and PET-MAD relaxed them, and then, with every mass set to 25 u, melted the middle of the stack at 5000 K, held it at 3200 K for 4.5 ps, cooled it to 1400 K in 9 ps and then to 100 K, and relaxed it. r²SCAN at 500 eV (PAW, Γ point, dipole correction) then relaxed it for up to 12 steps, towards 0.12 eV/Å. Atoms tagged 0 stayed where the potentials put them, and those tagged 2 moved as one body. The undoped stacks' and crystalline oxides' values were calculated beforehand in the DFT code, with the same PAW files. A threshold shift is the vacuum step of a blank, which is the same stack with a layer of HfO₂, less this stack's.", "check_against_measurements": "This method missed its check: for six elements, differences between mean shifts were 0.32 V off, where 0.25 was allowed and predicting no change gives 0.44. That supports a large change's direction, and not its size. The other quantities are unchecked. No measured shift was compared for Li.", "limits": "There is no silicon channel, gate metal or fixed charge, and the layer was put at the interface by hand. The potentials have no explicit long-range electrostatics. PET-MAD's energies favour large dipoles more than r²SCAN's do, so it probably exaggerates differences between layers. The slab's free faces can set its gap. The melt's height is fixed by an assumed volume for each oxide, which the added thickness mostly repeats.", "note": "This is one small glass. Its step scatters from glass to glass by 0.6 to 1.2 V, depending on the layer, so only the mean of many is a prediction. A state's shares are as the DFT code divides it among the atoms, and another division would give other shares.", "zero_of_the_shifts": "The blank only adds HfO₂ to HfO₂, which should shift nothing, yet its vacuum step lies 0.26 ± 0.05 V from that of the stack with no layer, for an unknown cause. So the zero of these shifts is unsure by about that much, and those from the blank were mostly more negative than the measured ones.", "threshold_shift_of_all_cells_V": {"mean": -0.899, "standard_error": 0.077, "cells": 127, "mean_from_the_stack_with_no_layer": -0.644}, "r2SCAN": {"vacuum_step_hafnia_less_silica_eV": -1.031, "slab_gap_eV": 3.911, "highest_filled_state_shares": {"Si": 0.0, "O": 0.94, "Hf": 0.03, "Li": 0.01, "Ta": 0.01}, "lowest_empty_state_shares": {"Si": 0.01, "O": 0.43, "Hf": 0.15, "Li": 0.01, "Ta": 0.4}, "threshold_shift_V": -0.663, "largest_force_left_eV_per_angstrom": 0.353, "dopants": {"Li": {"effective_coordination_number": 3.33, "oxygen_bond_angstrom": 1.933, "share_of_its_oxygens_on_Si": 0.56, "share_of_its_oxygens_on_Hf": 0.56}, "Ta": {"effective_coordination_number": 5.4, "oxygen_bond_angstrom": 1.969, "share_of_its_oxygens_on_Si": 0.25, "share_of_its_oxygens_on_Hf": 0.67}}, "Si_O_Si_bridges": 43, "oxygens_on_one_Si": 10, "O_O_bonds": 0}, "structure_from_the_learned_potentials": {"cell_angstrom": [10.5, 10.5, 28.0], "elements": "Si O O O O O Si O O O O O Si Si O Si O O O Si O O O Si O Si Si Si O O Si Si O Si Si Si O O O Si Si O Si O O Si O O O O O Si O Si O O O O Si O Si O Si O O O O O O O O O O O O O O O Hf Hf O O O O O Hf Hf Hf Hf O O O O O O O Hf O Hf Hf O Hf O Hf Hf O O O O O Hf O O O O O O Hf O O O Hf O O Hf Hf O Hf O O Hf O Hf Hf O Hf O O O O O O Hf Hf O Li O Li O O O Ta O O Li Ta Li O Li Li", "tags": "1101111100111111100001001000011101100010000010000010101010100010111001111112221212212121112122112122222122211121121221121211111222122122111222111111111111111111", "positions_angstrom": [[8.372, 7.966, 12.38], [1.604, 8.462, 11.962], [5.498, 1.942, 7.75], [6.983, 8.597, 11.808], [5.487, 10.24, 13.918], [2.818, 6.528, 10.589], [2.014, 6.097, 9.285], [7.245, 3.408, 13.284], [8.62, 5.064, 6.65], [3.021, 6.167, 7.956], [0.371, 8.732, 14.48], [6.911, 5.105, 11.342], [5.732, 9.095, 10.915], [6.138, 4.042, 12.331], [3.139, 6.706, 13.12], [0.397, 3.669, 10.571], [4.961, 4.773, 13.199], [2.45, 4.68, 5.747], [6.457, 4.384, 7.979], [3.416, 8.642, 6.211], [3.221, 0.674, 7.39], [8.289, 5.818, 9.145], [1.993, 8.897, 7.007], [6.089, 3.212, 6.928], [1.291, 5.638, 18.468], [8.752, 9.887, 7.272], [2.376, 6.126, 6.441], [6.188, 8.374, 7.762], [5.011, 3.895, 5.924], [3.791, 1.628, 9.849], [2.996, 7.598, 11.804], [4.644, 1.502, 11.248], [9.232, 0.253, 5.973], [8.36, 5.459, 10.712], [8.282, 3.478, 14.548], [0.744, 7.982, 7.534], [3.233, 3.182, 7.743], [9.786, 8.64, 7.445], [0.951, 7.391, 9.058], [7.53, 5.58, 7.766], [8.826, 3.444, 6.551], [0.48, 1.343, 7.59], [0.002, 1.269, 6.03], [3.533, 9.895, 5.181], [1.174, 4.722, 9.522], [3.462, 3.5, 6.143], [7.404, 2.807, 6.08], [4.726, 8.61, 7.144], [8.807, 0.345, 8.591], [3.287, 2.171, 5.236], [1.336, 3.416, 11.834], [3.953, 1.818, 8.292], [9.609, 9.046, 12.138], [2.821, 0.724, 5.784], [3.552, 1.417, 12.417], [9.991, 2.781, 5.624], [5.516, 2.858, 11.417], [9.069, 2.975, 8.093], [4.196, 5.935, 14.066], [6.768, 6.92, 7.344], [9.789, 1.638, 8.65], [0.836, 6.633, 6.603], [0.519, 9.245, 12.997], [7.237, 9.408, 7.098], [5.6, 0.208, 11.014], [0.019, 2.157, 9.997], [3.389, 8.934, 15.222], [3.229, 7.18, 5.53], [1.272, 0.677, 5.27], [9.467, 4.324, 10.947], [1.236, 8.692, 18.372], [6.049, 8.616, 9.371], [1.526, 3.836, 16.981], [9.24, 5.342, 19.133], [6.55, 8.73, 19.102], [10.335, 5.36, 22.77], [2.278, 5.366, 22.809], [7.846, 3.618, 21.001], [2.947, 9.118, 17.123], [1.13, 0.111, 22.39], [8.293, 7.336, 13.806], [10.373, 3.61, 20.813], [2.279, 8.86, 22.81], [6.787, 6.994, 17.08], [5.08, 5.372, 22.751], [0.188, 0.058, 18.594], [3.711, 8.865, 21.275], [0.194, 3.673, 18.665], [2.533, 1.921, 16.935], [3.871, 8.925, 19.169], [5.081, 1.872, 22.753], [1.466, 0.129, 16.876], [10.372, 7.112, 20.813], [5.121, 7.117, 20.793], [9.807, 3.508, 14.137], [6.953, 3.298, 17.784], [8.963, 5.368, 21.297], [6.944, 0.442, 17.864], [8.963, 1.868, 21.297], [1.131, 7.113, 22.392], [7.848, 7.12, 21.002], [6.371, 0.12, 22.385], [5.08, 8.869, 22.749], [1.814, 1.972, 13.101], [1.132, 3.612, 22.392], [2.592, 0.112, 20.991], [5.12, 3.615, 20.797], [1.326, 1.915, 18.643], [9.372, 0.008, 17.069], [3.873, 5.239, 19.049], [6.373, 3.619, 22.384], [9.324, 1.841, 19.116], [9.268, 7.171, 17.099], [7.52, 5.37, 22.814], [4.399, 1.861, 19.231], [2.595, 3.615, 20.995], [10.336, 8.868, 22.769], [7.795, 8.875, 17.465], [8.942, 6.859, 11.288], [2.282, 1.861, 22.809], [2.001, 2.204, 15.035], [6.373, 7.12, 22.382], [9.451, 3.607, 17.152], [3.454, 7.043, 17.367], [5.294, 7.231, 18.571], [7.892, 5.271, 17.478], [7.233, 9.288, 15.595], [3.712, 1.865, 21.278], [7.523, 1.871, 22.819], [7.844, 0.121, 21.003], [5.27, 3.658, 18.753], [7.52, 8.871, 22.815], [3.711, 5.367, 21.277], [5.219, 10.476, 18.703], [2.592, 7.115, 20.99], [8.962, 8.871, 21.296], [9.274, 8.918, 19.15], [7.749, 4.76, 15.487], [4.012, 3.564, 17.156], [5.119, 0.118, 20.796], [10.34, 1.862, 22.766], [10.371, 0.108, 20.81], [10.472, 7.176, 18.705], [8.254, 1.825, 17.281], [3.353, 5.389, 15.348], [10.479, 7.947, 10.679], [7.945, 2.031, 15.316], [7.13, 0.473, 14.475], [5.359, 7.029, 14.442], [3.917, 0.497, 17.191], [6.371, 5.441, 18.883], [5.328, 8.896, 15.068], [4.317, 8.465, 11.446], [5.139, 8.937, 17.082], [0.168, 10.222, 15.569], [2.903, 5.206, 17.268], [9.605, 7.542, 15.081], [0.804, 0.335, 12.954], [0.401, 3.565, 15.506], [7.118, 6.408, 14.805]]}, "structure_after_r2SCAN": {"cell_angstrom": [10.5, 10.5, 28.0], "elements": "Si O O O O O Si O O O O O Si Si O Si O O O Si O O O Si O Si Si Si O O Si Si O Si Si Si O O O Si Si O Si O O Si O O O O O Si O Si O O O O Si O Si O Si O O O O O O O O O O O O O O O Hf Hf O O O O O Hf Hf Hf Hf O O O O O O O Hf O Hf Hf O Hf O Hf Hf O O O O O Hf O O O O O O Hf O O O Hf O O Hf Hf O Hf O O Hf O Hf Hf O Hf O O O O O O Hf Hf O Li O Li O O O Ta O O Li Ta Li O Li Li", "tags": "1101111100111111100001001000011101100010000010000010101010100010111001111112221212212121112122112122222122211121121221121211111222122122111222111111111111111111", "positions_angstrom": [[8.504, 7.994, 12.33], [1.87, 8.31, 12.07], [5.498, 1.942, 7.75], [7.246, 8.616, 11.556], [6.564, 9.874, 13.926], [2.864, 6.431, 10.604], [2.05, 6.076, 9.282], [7.831, 3.315, 13.292], [8.62, 5.064, 6.65], [3.021, 6.167, 7.956], [0.685, 8.56, 14.508], [7.103, 4.953, 11.415], [5.838, 9.029, 10.888], [6.53, 3.786, 12.426], [3.571, 6.443, 13.091], [0.537, 3.619, 10.516], [5.35, 4.425, 13.344], [2.45, 4.68, 5.747], [6.457, 4.384, 7.979], [3.416, 8.642, 6.211], [3.221, 0.674, 7.39], [8.283, 5.816, 9.174], [1.993, 8.897, 7.007], [6.089, 3.212, 6.928], [2.262, 5.564, 18.468], [8.752, 9.887, 7.272], [2.376, 6.126, 6.441], [6.188, 8.374, 7.762], [5.011, 3.895, 5.924], [3.922, 1.695, 9.867], [3.234, 7.404, 11.857], [4.736, 1.465, 11.285], [9.232, 0.253, 5.973], [8.488, 5.4, 10.717], [9.013, 3.268, 14.461], [0.744, 7.982, 7.534], [3.233, 3.182, 7.743], [9.786, 8.64, 7.445], [0.99, 7.384, 9.065], [7.53, 5.58, 7.766], [8.826, 3.444, 6.551], [0.48, 1.343, 7.59], [0.002, 1.269, 6.03], [3.533, 9.895, 5.181], [1.211, 4.698, 9.433], [3.462, 3.5, 6.143], [7.404, 2.807, 6.08], [4.726, 8.61, 7.144], [8.807, 0.345, 8.591], [3.287, 2.171, 5.236], [1.569, 3.366, 11.689], [3.953, 1.818, 8.292], [9.851, 8.944, 12.198], [2.821, 0.724, 5.784], [3.625, 1.464, 12.422], [9.991, 2.781, 5.624], [5.885, 2.603, 11.539], [9.069, 2.975, 8.093], [4.648, 5.725, 14.069], [6.768, 6.92, 7.344], [9.789, 1.638, 8.65], [0.836, 6.633, 6.603], [0.787, 9.136, 13.052], [7.237, 9.408, 7.098], [5.569, 0.095, 11.032], [0.056, 2.121, 9.983], [4.5, 8.72, 15.168], [3.229, 7.18, 5.53], [1.272, 0.677, 5.27], [9.624, 4.296, 10.934], [2.222, 8.554, 18.277], [6.046, 8.584, 9.342], [2.444, 3.684, 17.058], [10.233, 5.212, 19.091], [7.524, 8.59, 19.092], [11.394, 5.266, 22.748], [3.336, 5.272, 22.787], [8.905, 3.523, 20.979], [3.99, 9.013, 17.0], [2.188, 0.016, 22.368], [8.157, 7.521, 13.811], [11.431, 3.515, 20.791], [3.338, 8.765, 22.787], [7.634, 6.864, 16.893], [6.138, 5.278, 22.729], [1.236, -0.082, 18.538], [4.769, 8.77, 21.253], [1.116, 3.525, 18.646], [3.386, 1.805, 16.793], [4.876, 8.825, 19.122], [6.14, 1.777, 22.731], [2.441, -0.035, 16.741], [11.43, 7.017, 20.791], [6.179, 7.022, 20.771], [10.56, 3.142, 13.985], [7.903, 3.216, 17.724], [10.022, 5.273, 21.275], [7.945, 0.356, 17.948], [10.021, 1.773, 21.275], [2.189, 7.018, 22.37], [8.907, 7.025, 20.98], [7.43, 0.026, 22.363], [6.138, 8.775, 22.727], [1.833, 2.016, 13.167], [2.19, 3.517, 22.37], [3.65, 0.018, 20.969], [6.178, 3.521, 20.774], [2.3, 1.73, 18.569], [10.358, -0.042, 17.091], [4.886, 5.17, 19.05], [7.431, 3.524, 22.362], [10.309, 1.811, 19.091], [10.116, 7.058, 17.17], [8.578, 5.275, 22.792], [5.41, 1.781, 19.213], [3.653, 3.521, 20.972], [11.394, 8.774, 22.747], [8.788, 8.832, 17.562], [9.086, 6.755, 11.404], [3.34, 1.767, 22.787], [2.53, 2.155, 15.004], [7.431, 7.025, 22.36], [10.397, 3.51, 17.074], [4.483, 6.92, 17.31], [6.266, 7.118, 18.518], [8.852, 5.211, 17.412], [8.363, 9.187, 15.666], [4.77, 1.77, 21.255], [8.581, 1.777, 22.797], [8.903, 0.027, 20.981], [6.236, 3.574, 18.711], [8.578, 8.776, 22.793], [4.769, 5.272, 21.255], [6.163, 10.408, 18.662], [3.65, 7.02, 20.968], [10.021, 8.776, 21.274], [10.295, 8.838, 19.144], [8.722, 4.623, 15.364], [4.934, 3.496, 17.123], [6.178, 0.023, 20.774], [11.398, 1.767, 22.744], [11.429, 0.014, 20.788], [11.435, 7.078, 18.689], [9.204, 1.741, 17.281], [3.79, 5.261, 15.366], [10.699, 7.808, 10.787], [8.735, 1.887, 15.311], [8.062, 0.26, 14.591], [5.907, 6.646, 14.459], [4.85, 0.445, 17.162], [7.39, 5.368, 18.827], [6.488, 8.499, 15.037], [4.547, 8.253, 11.481], [6.175, 8.886, 17.016], [1.009, 10.063, 15.564], [3.807, 5.111, 17.306], [9.608, 7.81, 15.07], [1.045, 0.231, 13.066], [1.179, 3.591, 15.554], [7.597, 5.866, 14.585]]}, "run_times": ["melt and quench of 2 cells with the learned potential PET-MAD, 64 runs (160 atoms): 2,686 to 5,239 s each on 4 vCPUs (AMD EPYC, Intel Xeon).", "r²SCAN relaxation, 127 runs (160 atoms): 99 to 911 s each on 16 vCPUs (AMD EPYC, Intel Xeon).", "HSE06 single point, 3 runs (160 atoms): 622 to 738 s each on 16 vCPUs (Intel Xeon)."]}